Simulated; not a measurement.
{"formula": "GdRh", "space_group": "Pm-3m", "property": "sound speeds, the Debye temperature, and rough estimates of the thermal conductivity", "method": {"name": "Christoffel's equation for sound, starting from the crystal as relaxed in revPBE+D3", "program": "dft", "run_in": "revPBE+D3", "by_quantity": ["Debye temperature, longitudinal speed of sound, transverse speed of sound: revPBE+D3, from the elastic constants"], "in_general": "The elastic constants, from strained cells in the ground state's own method, give the speeds and the Debye temperature. Cahill's model gives the conductivity of a glass, and Slack's formula a rough one for the crystal, with no scattering calculated and the anharmonicity guessed from Poisson's ratio. In our test on 51 measured crystals, with r²SCAN's elastic constants, Slack's was typically off by a factor of 2.6, either way. The ground state's own program gives the stresses. Our own scripts fit the elastic constants to them, and apply the published formulas."}, "values": {"longitudinal_sound_speed_of_a_polycrystal_in_km/s": 3.75, "shear_sound_speed_of_a_polycrystal_in_km/s": 1.64, "Debye_mean_of_the_sound_speeds_in_km/s": 1.84, "highest_sound_speed_in_any_direction_in_km/s": 3.88, "lowest_sound_speed_in_any_direction_in_km/s": 1.37, "acoustic_impedance_of_a_polycrystal_in_MRayl": 41.4, "Debye_temperature_from_the_elastic_constants_in_K": 204, "least_lattice_thermal_conductivity_at_300_K_by_Cahill's_model_in_W/(m_K)": 0.51, "lattice_thermal_conductivity_at_300_K_by_Slack's_formula_in_W/(m_K)": null}, "structure": {"cell": {"a": 3.394}, "sites": [["Gd", "1a", 0, 0, 0], ["Rh", "1b", 0.5, 0.5, 0.5]], "relaxed_in": "revPBE+D3", "starting_structure": "a measured one from the Crystallography Open Database"}, "notes_on_the_results": {"notes": ["Sound, from the elastic constants by the DFT code's revPBE+D3: in a polycrystal 3.75 km/s lengthwise and 1.64 in shear, from a bulk modulus of 116 GPa, a shear modulus of 29.7 GPa and a density of 11.05 g/cm³. Its acoustic impedance is 41.4 MRayl.", "The three waves' speeds in km/s are 3.60, 1.85 and 1.85 along a. Over all directions they range from 1.37 to 3.88.", "Debye temperature: 204 K, from a mean speed of 1.84 km/s, which is over the single crystal's directions and weights the slowest waves most.", "Cahill's model gives 0.51 W/(m K) at 300 K for the conductivity that its lattice would have as a glass, which is roughly the least that it could have.", "In revPBE+D3 it is a metal, whose electrons carry and scatter heat, so Slack's estimate is left out."]}, "run_times": {"this_calculation": ["revPBE+D3 relaxation in a fixed cell for the elastic constants, 2 runs (2 atoms, 24×24×24 k-mesh, spin-polarised, 1 step): 24 to 54 s each on 16 vCPUs (AMD EPYC).", "revPBE+D3 relaxation in a fixed cell for the elastic constants (2 atoms, 24×24×24 k-mesh, spin-polarised, 1 step): 17 s on 4 vCPUs (AMD EPYC).", "Together these used 22 vCPU-minutes."]}}